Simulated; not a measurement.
{"title": "A matched pair for the selective deposition of Mo: Mo(NtBu)₂(NMe₂)₂, with Si(nPr)(OMe)₃ as the inhibitor, on W(110) and on Si₃N₄", "precursor": "Mo(NtBu)₂(NMe₂)₂ [bis(tert-butylimido)bis(dimethylamido)molybdenum]", "inhibitor": "Si(nPr)(OMe)₃ [trimethoxy(propyl)silane]", "co-reactant": "H₂ [hydrogen]", "series": ["Selective deposition: each precursor, after Si(nPr)(OMe)₃ [trimethoxy(propyl)silane], on two surfaces. The first is bare W(110), and the second is amorphous Si₃N₄ with 4.3 NH₂ and 4.3 NH per nm²", "Selective deposition: Mo(NtBu)₂(NMe₂)₂ [bis(tert-butylimido)bis(dimethylamido)molybdenum], after each inhibitor, on two surfaces. The first is bare W(110), and the second is amorphous Si₃N₄ with 4.3 NH₂ and 4.3 NH per nm²"], "method": "Plane-wave PAW DFT, on periodic slabs. Learned potentials quenched any glass and proposed the poses and paths, and r²SCAN+rVV10 refined the lowest, so it gives the structures, bond lengths and charges. The other functionals' energies are single points on those structures, with hybrids only where the slab has a gap. A lower pose or path may exist, and only a few sorts of first reaction were searched. On a layer those were up to three sorts at what is left of the surface, and one attack on the inhibitor.", "known_errors": "Such calculations failed our test of whether they predict a measured selectivity. A kinetic rule, which we fixed beforehand, turned their energies into a call of growth on one surface, on the other, or with no selectivity. It was right for 22 of 50 published cases (44%), where always saying “no selectivity” is right for 25. Of the 25 selective cases it got 6 and had 3 backwards, and it called 9 of the other 25 selective. Where all the functionals agreed it was right for 19 of 38. On 24 further cases it got 11, as does that same guess. This tests the slabs, the energies and that rule together, and says nothing of any one energy's accuracy. The simpler comparisons of rates that are given here weren't tested themselves, and neither they nor the methods' agreement should be read as a forecast of whether or where a film grows. Each surface is one small, ideal patch, which is taken to stay as it is. A rate is that of the most reactive site that was found, however scarce, so a face with few such sites can seem as reactive as one with many. Steps, grain boundaries, dirt, later reactions, the precursor's decomposition in the gas and the growth of nuclei are left out, so a ratio of first steps' rates isn't a film's selectivity. This method's transition states missed our check against measurements: r²SCAN+rVV10 put 18 of 19, mostly of small molecules on silicon and metals, lower against the gas than experiments do, and was off by 0.38 eV on average (76% of their mean size, or 3.7 decades in a rate at 250 °C), and rev-vdW-DF2 by 0.30 eV (59%). A second check judged r²SCAN+rVV10's mean errors by pass marks that we fixed beforehand. Its measurements are mostly of small molecules, and its desorptions mostly of weakly bound ones, near 200 K. The 55 free-energy barriers to desorption from metals were 22% off, mostly too high, which passes, but is no better than guessing one value for all (rev-vdW-DF2 was 30% off, mostly too low, and misses). Without Au and Ag r²SCAN+rVV10's error is 32%, which would miss. The 31 on bare oxides and graphite were 18% off, which passes (rev-vdW-DF2 was 29% off, and misses). The 20 prefactors of desorption were 1.5 decades off, mostly too high, which only just passes, but is no better than guessing one value for all. The 16 free-energy barriers to a first reaction on metals were 26% off, mostly too low, which misses (rev-vdW-DF2 was 26% off, mostly too low, and misses). The 14 free-energy barriers to a layer's decomposition on metals were 51% off, mostly too high, which misses, and is no better than guessing one value for all (rev-vdW-DF2 was 50% off, and misses). The worst was four times too high, in a perfect layer that left its fragments no free site, and 3 more layers gave no value. The 10 chances that a precursor reacts at a collision were 4.2 decades off, too high in 8, which misses, and is no better than guessing one value for all (rev-vdW-DF2 was 4.0 decades off, too high in 8, and misses). About half of those references are our estimates from the dose that saturates a face, whereas the calculation is for its best site. The 12 chances that H₂ or CH₄ reacts at a collision with a metal were 1.6 decades off, too high in 12, which passes (rev-vdW-DF2 was 1.0 decades off, too high in 10, and passes). The 43 full layers' densities were 27% off, which misses. On metals the outcome was right for 42 of 43 molecules that react on heating, and 18 of 27 that leave whole, which misses. Another 5 of its slowest cases hadn't ended. No rate was checked for a precursor of Mo, Ru or Hf, on a native oxide, or for any precursor on a layer. The Si₃N₄ slab isn't in its lowest form. The values here count from the slab as it was prepared, unless they say otherwise.", "definitions": "Energies are electronic ones, in eV, with no zero-point term. A binding energy, a top and a reaction energy count from the surface and the molecule apart, and are negative where they lie lower. A reaction's top is its highest saddle, or what stands in for one, and its products may lie higher still. Its barrier is that top above the whole molecule's bound state, as it's given. No barrier was searched between that state and the gas or a path's start, so the desorption barrier is taken as the binding's size. A reaction's values are those of the site where its path was followed, and its product may lie lower at another. A table of the fastest reaction's rates takes each method's own fastest at each temperature. But on a layer each reaction's way in from the gas was followed too, and gives the top where it's the harder step. A layer's loss counts from the intact layer, with any co-reactant apart. It's that of one of the better-held molecules, so a weaker one may go sooner, and the last ones later. A method that has no value for it is given r²SCAN+rVV10's in the fates. Those and the uptakes are a freshly dosed layer's, before any co-reactant. A star marks what is bound to the surface, and ·H a molecule or ligand that has taken up a hydrogen.", "rates": {"about": "Rates are by transition-state theory, from each named method's energies on r²SCAN+rVV10's structures, with a value for each temperature. The spread is the range of the methods' logarithms. rev-vdW-DF2 and optB88-vdW are close kin, so their agreement shows little. Gases are ideal, with their translation, rigid rotation, symmetry number and spin. Calculated vibrations are r²SCAN+rVV10's harmonic ones, of the whole molecule and of the surface's light atoms that it engages. A small imaginary one counts as real, and any under 50 cm⁻¹ is raised to that. Estimated vibrations come from a rule of ours, which turns a gas's rigid motions into soft vibrations and is fitted to calculated ones, so their prefactors are only typical ones. On 919 calculated states, most of them outside that fit, it misses the free energy's thermal part by 12% on average (about 13-fold in a rate at 280 °C), and by far more with bulky ligands, so it's shifted to match a like calculated state where there is one. For a bulky precursor that is bonded or reacting on an insulator's layer, that shift instead comes from fits of ours to how tightly its structure is held, made on about 4,000 calculated states. With each face left out in turn, they miss those states' thermal part by 5% on average (about threefold in a rate at 250 °C). They're less sure in the most crowded states, and at a top that is no saddle. On a conductor's layer the same fits are used, and are less sure, since they were made on insulators. They're corrected there by half of their mean miss on the clean face, for that precursor or else for others. Every site is taken to cover 0.2 nm², to match the calculated one, to ignore its neighbours and to trap each molecule that strikes it while it's empty. Desorption follows from that by detailed balance. “At once” marks a constant over kT/h, about 10¹³ s⁻¹, where this theory fails and no spread is given. A reaction's rate is how fast an unreacted site is converted for good, if that were its only reaction. A product can fall back until its by-product leaves, or until a further step uses it up, which is assumed to take a second. Only the time that a site spends unreacted is counted, so a rate can exceed that step's. A layer's group that leaves as a molecule counts as lost only once it's in the gas. An H atom that splits off an arriving molecule on a metal is assumed not to return. The rate includes the wait for a molecule, so it can't exceed the collisions, and methods that all reach that limit may still differ on the barrier. Tunnelling, other conformers and a weakly bound molecule's free gliding are left out, so the spread isn't the whole error. These are single steps on an ideal face, and not rates of growth.", "celsius": [150, 250, 350], "pressures_Pa": {"precursor": 10, "inhibitor": 100, "co-reactant": 100}}, "surfaces": {"W(110)": {"is": "bare W(110)", "work_function_eV": {"r²SCAN+rVV10": 4.99}}, "Si₃N₄": {"is": "amorphous Si₃N₄ with 4.3 NH₂ and 4.3 NH per nm²", "note": "This is one patch of 1.2 nm² of one glass, whose sites differ from each other and from other patches'. Its top has tetrahedra that share an edge, which may be unusually reactive.", "slab's_band_edges_from_the_vacuum_eV": {"r²SCAN+rVV10": {"highest_filled": -4.53, "lowest_empty": -0.76}, "HSE06-D3(BJ)": {"highest_filled": -5.15, "lowest_empty": -0.75}}}}, "precursor_on_the_clean_surfaces": {"W(110)": {"cell": "1.48 nm², 84 atoms before the gas, 3×3 k-points and 510 eV", "whole_molecule": {"held_by": "4 bonds between its N and the face's W and 4 bonds between its Mo and the face's W", "shortest_distances_Å": {"its N to the face's W": 1.96, "its Mo to the face's W": 2.66}, "its_most_stretched_bond": "Mo–N, by 19%", "bader_charge_of_the_bound_molecule_e": -1.73, "binding_energy_eV": {"r²SCAN+rVV10": -5.56, "rev-vdW-DF2": -4.83, "optB88-vdW": -4.79, "spread": "0.77 eV (14%)"}, "vibrations": "calculated", "desorption": {"log10_prefactor_per_second_at_250_C": 24.5, "log10_rate_constant_per_second": {"r²SCAN+rVV10": [-42.0, -29.3, -20.7], "rev-vdW-DF2": [-33.3, -22.2, -14.7], "optB88-vdW": [-32.8, -21.8, -14.4], "spread": [9.2, 7.5, 6.3]}}}, "fastest_reaction_by_r²SCAN+rVV10_at_250_C": {"equation": "Mo(NtBu)₂(NMe₂)₂ → C₁₂H₂₉MoN₄* + H*, by C–H scission", "doubts": ["Some of these results are doubtful; see the notes after them."], "sort": "scission of one of its C–H bonds", "lengths_at_its_top_Å": {"C–H, parting": 1.54}, "bader_charge_of_the_gas's_atoms_at_its_end_e": -2.61, "barrier_eV": {"r²SCAN+rVV10": 0.4, "rev-vdW-DF2": 0.39, "optB88-vdW": 0.47, "spread": "0.08 eV (20%)"}, "reaction_energy_eV": {"r²SCAN+rVV10": -6.6, "rev-vdW-DF2": -5.7, "optB88-vdW": -5.53, "spread": "1.07 eV (16%)"}, "vibrations": "calculated and estimated", "log10_prefactor_per_second_at_250_C": 13.1, "notes_on_the_results": {"doubts": ["Its reaction energy is that of a lower form of the product, to which no way was calculated."]}}, "log10_rate_of_the_fastest_reaction_per_site_per_second": {"r²SCAN+rVV10": [4.2, 4.1, 4.1], "rev-vdW-DF2": [4.2, 4.1, 4.1], "optB88-vdW": [4.2, 4.1, 4.1], "spread": [0.0, 0.0, 0.0]}, "other_reactions": [{"equation": "Mo(NtBu)₂(NMe₂)₂ → Mo(NtBu)₂(NMe₂)* + NMe₂*", "doubts": ["Some of these results are doubtful; see the notes after them."], "r²SCAN+rVV10": {"reaction_energy_eV": -6.08}, "notes_on_the_results": {"doubts": ["One of its bonds parts where no saddle was located, so its saddle is that of another stage.", "Its saddle is very loose, or another motion's."]}}, {"equation": "Mo(NtBu)₂(NMe₂)₂ → Mo(NtBu)(NMe₂)₂* + NtBu*", "doubts": ["Some of these results are doubtful; see the notes after them."], "r²SCAN+rVV10": {"reaction_energy_eV": -6.84}, "notes_on_the_results": {"doubts": ["One of its bonds parts where no saddle was located, so its saddle is that of another stage."]}}]}, "Si₃N₄": {"cell": "2.33 nm², 210 atoms before the gas, 1×1 k-points and 510 eV", "whole_molecule": {"held_by": "no bond or hydrogen bond, going by distances", "shortest_distances_Å": {"its Mo to the face's H": 3.03}, "bader_charge_of_the_bound_molecule_e": -0.01, "binding_energy_eV": {"r²SCAN+rVV10": -1.11, "rev-vdW-DF2": -0.93, "optB88-vdW": -1.3, "HSE06-D3(BJ)": -1.22, "ωB97M-V": -1.21, "spread": "0.37 eV (33%)"}, "vibrations": "calculated", "desorption": {"log10_prefactor_per_second_at_250_C": 19.0, "log10_rate_constant_per_second": {"r²SCAN+rVV10": [7.0, 9.3, 10.9], "rev-vdW-DF2": [9.2, 11.1, 12.3], "optB88-vdW": [4.8, 7.5, 9.3], "HSE06-D3(BJ)": [5.7, 8.3, 10.0], "ωB97M-V": [5.8, 8.4, 10.0], "spread": [4.4, 3.6, 3.0]}}}, "fastest_reaction_by_r²SCAN+rVV10_at_250_C": {"equation": "N–H* + Mo(NtBu)₂(NMe₂)₂ → N–Mo(NtBu)₂(NMe₂)* + HNMe₂", "sort": "exchange of its NMe₂ with the face's N–H", "lengths_at_its_top_Å": {"N–H, parting": 1.27, "H–N, forming": 1.35, "Mo–N, forming": 2.37}, "barrier_eV": {"r²SCAN+rVV10": 0.69, "rev-vdW-DF2": 0.7, "optB88-vdW": 0.73, "HSE06-D3(BJ)": 0.72, "ωB97M-V": 0.79, "spread": "0.10 eV (14%)"}, "reaction_energy_with_the_by_product_in_the_gas_eV": {"r²SCAN+rVV10": -0.75, "rev-vdW-DF2": -0.62, "optB88-vdW": -0.9, "HSE06-D3(BJ)": -1.0, "ωB97M-V": -0.89, "spread": "0.38 eV (51%)"}, "desorption_barrier_of_the_by_product_eV": "The products lie under 0.1 eV higher apart than where the path ended, which may be a strained state.", "vibrations": "calculated", "log10_prefactor_per_second_at_250_C": 10.0}, "log10_rate_of_the_fastest_reaction_per_site_per_second": {"r²SCAN+rVV10": [-0.4, -1.3, -1.9], "rev-vdW-DF2": [-2.8, -3.2, -3.5], "optB88-vdW": [1.2, 0.1, -0.8], "HSE06-D3(BJ)": [0.5, -0.6, -1.3], "ωB97M-V": [-0.4, -1.3, -1.9], "spread": [4.0, 3.3, 2.7]}, "other_reactions": [{"equation": "Mo(NtBu)₂(NMe₂)₂ → MoC₁₂H₃₀N₄*, with new covalent bonds, with further changes of bonds", "doubts": ["Some of these results are doubtful; see the notes after them."], "r²SCAN+rVV10": {"reaction_energy_eV": -1.83}, "notes_on_the_results": {"doubts": ["Bonds other than its own changed too, and the energies include that.", "Its reaction energy is that of a lower form of the product, to which no way was calculated."]}}, {"equation": "N–H* + Mo(NtBu)₂(NMe₂)₂ → N–Mo(NtBu)(NHtBu)(NMe₂)₂*", "r²SCAN+rVV10": {"reaction_energy_eV": -0.72}, "notes_on_the_results": {"doubts": ["At 250 °C its product mostly falls back.", "A path with a saddle 0.32 eV lower was passed over, for its poorer product or its other stages."]}}]}}, "inhibitor_on_the_clean_surfaces": {"W(110)": {"cell": "1.13 nm², 64 atoms before the gas, 3×3 k-points and 540 eV", "doubts": ["Some of these results are doubtful; see the notes after them."], "whole_molecule": {"held_by": "2 bonds between its Si and the face's W and 4 bonds between its O and the face's W", "shortest_distances_Å": {"its Si to the face's W": 2.61, "its O to the face's W": 2.15}, "its_most_stretched_bond": "Si–O, by 26%", "bader_charge_of_the_bound_molecule_e": -0.95, "binding_energy_eV": {"r²SCAN+rVV10": -2.41, "rev-vdW-DF2": -2.03, "optB88-vdW": -2.0, "spread": "0.41 eV (17%)"}, "vibrations": "calculated", "desorption": {"log10_prefactor_per_second_at_250_C": 21.8, "log10_rate_constant_per_second": {"r²SCAN+rVV10": [-6.4, -1.0, 2.6], "rev-vdW-DF2": [-1.8, 2.7, 5.8], "optB88-vdW": [-1.5, 3.0, 6.0], "spread": [4.9, 4.0, 3.4]}}}, "fastest_reaction_by_r²SCAN+rVV10_at_250_C": {"equation": "Si(nPr)(OMe)₃ → C₆H₁₅O₃Si* + H*, by C–H scission", "doubts": ["Some of these results are doubtful; see the notes after them."], "sort": "scission of one of its C–H bonds", "lengths_at_its_top_Å": {"C–H, parting": 1.46}, "bader_charge_of_the_gas's_atoms_at_its_end_e": -1.93, "barrier_eV": {"r²SCAN+rVV10": 0.49, "rev-vdW-DF2": 0.49, "optB88-vdW": 0.56, "spread": "0.07 eV (14%)"}, "top_eV": {"r²SCAN+rVV10": -1.93, "rev-vdW-DF2": -1.54, "optB88-vdW": -1.44, "spread": "0.49 eV (25%)"}, "reaction_energy_eV": {"r²SCAN+rVV10": -3.48, "rev-vdW-DF2": -2.91, "optB88-vdW": -2.77, "spread": "0.71 eV (20%)"}, "vibrations": "calculated and estimated", "log10_prefactor_per_second_at_250_C": 13.6, "notes_on_the_results": {"doubts": ["In its product's settled form a further bond (Si–O) is 53% longer than in the gas, and so has all but parted.", "Its reaction energy is that of a lower form of the product, to which no way was calculated."]}}, "log10_rate_of_the_fastest_reaction_per_site_per_second": {"r²SCAN+rVV10": [5.3, 5.3, 5.2], "rev-vdW-DF2": [5.3, 5.3, 5.2], "optB88-vdW": [5.3, 5.3, 5.2], "spread": [0.0, 0.0, 0.0]}, "other_reactions": [{"equation": "Si(nPr)(OMe)₃ → Si(nPr)(OMe)₂* + OMe*", "doubts": ["Some of these results are doubtful; see the notes after them."], "r²SCAN+rVV10": {"top_eV": -2.28, "reaction_energy_eV": -3.14}, "notes_on_the_results": {"doubts": ["Its reaction energy is that of a lower form of the product, to which no way was calculated."]}}], "notes_on_the_results": {"doubts": ["The bound molecule has a bond far longer than in the gas (Si–O, by 26%), so it's only loosely called whole."]}}, "Si₃N₄": {"cell": "1.16 nm², 105 atoms before the gas, 1×1 k-points and 540 eV", "whole_molecule": {"held_by": "3 hydrogen bonds between its O and the face's H", "shortest_distances_Å": {"its O to the face's H": 2.13}, "bader_charge_of_the_bound_molecule_e": -0.01, "binding_energy_eV": {"r²SCAN+rVV10": -0.92, "rev-vdW-DF2": -0.81, "optB88-vdW": -1.1, "HSE06-D3(BJ)": -0.98, "ωB97M-V": -1.02, "spread": "0.29 eV (32%)"}, "vibrations": "calculated", "desorption": {"log10_prefactor_per_second_at_250_C": 19.6, "log10_rate_constant_per_second": {"r²SCAN+rVV10": [10.0, 11.8, 13.1], "rev-vdW-DF2": [11.3, 12.9, "at once"], "optB88-vdW": [7.8, 10.1, 11.6], "HSE06-D3(BJ)": [9.3, 11.3, 12.6], "ωB97M-V": [8.8, 10.9, 12.3], "spread": [3.5, 2.8, null]}}}, "fastest_reaction_by_r²SCAN+rVV10_at_250_C": {"equation": "N–H* + Si(nPr)(OMe)₃ → N–Si(nPr)(OMe)₂* + MeOH", "sort": "exchange of its OMe with the face's N–H", "lengths_at_its_top_Å": {"N–H, parting": 1.06, "Si–O, parting": 2.54, "H–O, forming": 1.56, "Si–N, forming": 1.83}, "barrier_eV": {"r²SCAN+rVV10": 1.37, "rev-vdW-DF2": 1.28, "optB88-vdW": 1.34, "HSE06-D3(BJ)": 1.37, "ωB97M-V": 1.48, "spread": "0.20 eV (15%)"}, "top_eV": {"r²SCAN+rVV10": 0.45, "rev-vdW-DF2": 0.47, "optB88-vdW": 0.24, "HSE06-D3(BJ)": 0.4, "ωB97M-V": 0.47, "spread": "0.23 eV (51%)"}, "reaction_energy_with_the_by_product_in_the_gas_eV": {"r²SCAN+rVV10": -0.14, "rev-vdW-DF2": -0.08, "optB88-vdW": -0.25, "HSE06-D3(BJ)": -0.33, "ωB97M-V": -0.2, "spread": "0.25 eV (179%)"}, "desorption_barrier_of_the_by_product_eV": {"r²SCAN+rVV10": 0.53, "rev-vdW-DF2": 0.48, "optB88-vdW": 0.59, "HSE06-D3(BJ)": 0.5, "ωB97M-V": 0.55, "spread": "0.11 eV (21%)"}, "vibrations": "calculated", "log10_prefactor_per_second_at_250_C": 10.9}, "log10_rate_of_the_fastest_reaction_per_site_per_second": {"r²SCAN+rVV10": [-9.3, -8.2, -7.5], "rev-vdW-DF2": [-9.6, -8.5, -7.7], "optB88-vdW": [-6.8, -6.2, -5.8], "HSE06-D3(BJ)": [-8.7, -7.7, -7.0], "ωB97M-V": [-9.5, -8.4, -7.6], "spread": [2.8, 2.3, 1.9]}}}, "inhibitor_layers": {"W(110)": {"form": "a layer of SiC₅H₁₃O₂ and CH₂O from Si(nPr)(OMe)₃, held by Si–W and O–W bonds (Si(nPr)(OMe)₃ → SiC₅H₁₃O₂* + CH₂O* + ½ H₂)", "doubts": ["Some of these results are doubtful; see the notes after them."], "molecules_in_the_cell": 3, "molecules_per_nm2": 2.0, "height_Å": 6.3, "bonds_to_the_face_of_its_largest_fragment": {"Si–W": {"for_each_molecule": 1.0, "mean_Å": 2.51}, "O–W": {"for_each_molecule": 2.0, "mean_Å": 2.21}}, "share_of_the_face_hidden_from_above": 0.98, "widest_opening_from_above_Å": 0.8, "widest_opening_with_one_missing_Å": 5.0, "energy_of_adding_the_first_eV": {"r²SCAN+rVV10": -2.94, "rev-vdW-DF2": -2.58, "optB88-vdW": -2.53, "spread": "0.41 eV (14%)"}, "loss_by_heat": {"equation": "C₅H₁₃O₂Si* → C₃H₇* + C₂H₆O₂Si*", "doubts": ["Some of these results are doubtful; see the notes after them."], "top_eV": {"r²SCAN+rVV10": 1.56, "rev-vdW-DF2": 1.5, "optB88-vdW": 1.53, "spread": "0.06 eV (4%)"}, "reaction_energy_eV": {"r²SCAN+rVV10": 1.3, "rev-vdW-DF2": 1.28, "optB88-vdW": 1.33, "spread": "0.05 eV (4%)"}, "vibrations": "estimated", "notes_on_the_results": {"doubts": ["By r²SCAN+rVV10 at 250 °C its product mostly falls back, so its rate of crossing is an upper limit on its decomposing by this path.", "A stretch of its way has no located saddle, and a higher one may lie there.", "Its top has no imaginary vibration among the atoms that were moved, so it's very flat, or needs more of the face to move.", "In C₅H₁₃O₂Si* → C₃H₇* + C₂H₆O₂Si* nothing was followed to the gas. Its products lie where the path ended, which may be far above their lowest places. So the molecule may decompose nearly as fast as it crosses that top.", "Its molecules also rest on the face by a fully bonded N, O or S. Scissions at that atom weren't searched, so the layer may go far sooner than this."]}}, "notes_on_the_results": {"doubts": ["The program warned of the cell with 4 molecules (density in vacuum)."]}}, "Si₃N₄": {"no_layer": "No layer was built, since by r²SCAN+rVV10 the whole molecule leaves within a second even at 100 °C, and no reaction that was found would leave a lasting product within an hour at 1 kPa and up to 400 °C."}}, "precursor_on_a_full_layer": {"W(110)": {"note": "These take the layer as given, though r²SCAN+rVV10 doesn't show it to stay at 350 °C.", "cell": "1.48 nm², with 159 atoms in the slab and its layer, 2×2 k-points and a cutoff of 540 eV", "not_searched": ["The clean face's reaction Mo(NtBu)₂(NMe₂)₂ → C₁₂H₂₉MoN₄* + H*, by C–H scission wasn't searched here."], "whole_molecule": {"held_by": "no bond or hydrogen bond, going by distances", "shortest_distances_Å": {"its H to an inhibitor's H": 2.06}, "height_of_its_Mo_above_the_undisturbed_layer's_highest_heavy_atom_Å": 1.5, "bader_charge_of_the_bound_molecule_e": 0.0, "binding_energy_eV": {"r²SCAN+rVV10": -0.9, "rev-vdW-DF2": -0.76, "optB88-vdW": -1.17, "spread": "0.41 eV (46%)"}, "vibrations": "estimated", "desorption": {"log10_prefactor_per_second_at_250_C": 19.7, "log10_rate_constant_per_second": {"r²SCAN+rVV10": [10.4, 12.2, "at once"], "rev-vdW-DF2": [12.0, "at once", "at once"], "optB88-vdW": [7.1, 9.5, 11.2], "spread": [4.9, null, null]}}}, "fastest_reaction_by_r²SCAN+rVV10_at_250_C": {"equation": "[CH₂O]* + Mo(NtBu)₂(NMe₂)₂ → NMe₂* + [CH₂O]Mo(NtBu)₂(NMe₂)*, where the inhibitor's group is in square brackets", "doubts": ["Some of these results are doubtful; see the notes after them."], "sort": "an attack at the O that anchors the inhibitor, with a ligand going to the face's W", "lengths_at_its_top_Å": {"Mo–N, parting": 3.07, "Mo–O, forming": 2.17}, "barrier_eV": {"r²SCAN+rVV10": 2.49, "rev-vdW-DF2": 2.76, "optB88-vdW": 2.6, "spread": "0.27 eV (11%)"}, "reaction_energy_eV": {"r²SCAN+rVV10": 1.04, "rev-vdW-DF2": 1.35, "optB88-vdW": 0.88, "spread": "0.47 eV (45%)"}, "vibrations": "estimated", "log10_prefactor_per_second_at_250_C": 7.7, "notes_on_the_results": {"doubts": ["By r²SCAN+rVV10 at 250 °C its product mostly falls back, so its rate rests on the assumed further step, and would be higher if that is quicker.", "Its saddle wasn't followed down to the reactants and the products."]}}, "other_reactions": [{"equation": "Mo(NtBu)₂(NMe₂)₂ → Mo(NtBu)₂(NMe₂)* + NMe₂*", "doubts": ["Some of these results are doubtful; see the notes after them."], "r²SCAN+rVV10": {"reaction_energy_eV": 0.78}, "notes_on_the_results": {"doubts": ["Its product has a MoC₁₀H₂₄N₃ with no bond to the face or the layer. Whether that would stay wasn't calculated.", "The search moved inhibitors by up to 2.5 Å across the face, and the energies include that. No barrier to those moves was calculated, so the layer may block more than this shows."]}}]}}, "precursor_on_a_layer_with_one_molecule_missing": {"W(110)": {"note": "These take the layer as given, though r²SCAN+rVV10 doesn't show it to stay at 350 °C.", "cell": "1.48 nm², with 134 atoms in the slab and its layer, 2×2 k-points and a cutoff of 540 eV", "not_searched": ["The clean face's reaction Mo(NtBu)₂(NMe₂)₂ → C₁₂H₂₉MoN₄* + H*, by C–H scission wasn't searched here."], "whole_molecule": {"held_by": "bonding of its N to the face's W and bonding of its Mo to the face's W", "shortest_distances_Å": {"its N to the face's W": 2.03}, "height_of_its_Mo_above_the_undisturbed_layer's_highest_heavy_atom_Å": -2.6, "bader_charge_of_the_bound_molecule_e": -0.82, "binding_energy_eV": {"r²SCAN+rVV10": -1.95, "rev-vdW-DF2": -1.35, "optB88-vdW": -1.64, "spread": "0.60 eV (31%)"}, "vibrations": "estimated", "desorption": {"log10_prefactor_per_second_at_250_C": 26.5, "log10_rate_constant_per_second": {"r²SCAN+rVV10": [3.5, 7.9, 10.9], "rev-vdW-DF2": [10.7, "at once", "at once"], "optB88-vdW": [7.2, 10.9, "at once"], "spread": [7.2, null, null]}}}, "fastest_reaction_by_r²SCAN+rVV10_at_250_C": {"equation": "[CH₂O]* + Mo(NtBu)₂(NMe₂)₂ → NMe₂* + [CH₂O]Mo(NtBu)₂(NMe₂)*, where the inhibitor's group is in square brackets", "doubts": ["Some of these results are doubtful; see the notes after them."], "sort": "an attack at the O that anchors the inhibitor, with a ligand going to the face's W", "lengths_at_its_top_Å": {"Mo–N, parting": 3.0, "Mo–O, forming": 2.1}, "barrier_eV": {"r²SCAN+rVV10": 1.34, "rev-vdW-DF2": 1.07, "optB88-vdW": 0.94, "spread": "0.40 eV (30%)"}, "top_eV": {"r²SCAN+rVV10": -0.61, "rev-vdW-DF2": -0.28, "optB88-vdW": -0.7, "spread": "0.42 eV (69%)"}, "reaction_energy_eV": {"r²SCAN+rVV10": -1.75, "rev-vdW-DF2": -1.4, "optB88-vdW": -1.84, "spread": "0.44 eV (25%)"}, "vibrations": "estimated", "log10_prefactor_per_second_at_250_C": 17.4, "notes_on_the_results": {"doubts": ["By r²SCAN+rVV10 at 250 °C its product mostly falls back, so its rate rests on the assumed further step, and would be higher if that is quicker.", "Its saddle wasn't followed down to the reactants and the products.", "The search met a form of the layer that lies 0.20 eV below the one that it was given, and its energies count from that."]}}, "log10_rate_of_the_fastest_reaction_per_site_per_second": {"r²SCAN+rVV10": [1.8, -0.5, -3.3], "rev-vdW-DF2": [-1.5, -3.9, -6.2], "optB88-vdW": [3.5, 0.4, -2.6], "spread": [5.0, 4.3, 3.6]}, "other_reactions": [{"equation": "Mo(NtBu)₂(NMe₂)₂ → Mo(NtBu)₂(NMe₂)* + NMe₂*", "doubts": ["Some of these results are doubtful; see the notes after them."], "r²SCAN+rVV10": {"top_eV": -1.49, "reaction_energy_eV": -2.0}, "notes_on_the_results": {"doubts": ["At 250 °C its product mostly falls back.", "Its saddle wasn't followed down to the reactants and the products.", "Its own way in had a hump, which isn't counted, since in the learned potential another pose gets to the face more easily. No path between the two was searched.", "The search met a form of the layer that lies 0.20 eV below the one that it was given, and its energies count from that."]}}, {"equation": "Mo(NtBu)₂(NMe₂)₂ → Mo(NtBu)(NMe₂)₂* + NtBu*", "r²SCAN+rVV10": {"reaction_energy_eV": -1.56}, "notes_on_the_results": {"doubts": ["Its own way in had a hump, which isn't counted, since in the learned potential another pose gets to the face more easily. No path between the two was searched.", "The search met a form of the layer that lies 0.20 eV below the one that it was given, and its energies count from that."]}}], "notes_on_the_results": {"doubts": ["The search met a form of the layer that lies 0.20 eV below the one that it was given, and its energies count from that."]}}}, "comparison": {"about": "These are calculated steps on ideal slabs, and no forecast of whether or where a film grows, even where the methods agree. A rule that we built on such steps called 22 of 50 published cases of selective deposition rightly (44%), where always saying “no selectivity” gets 25. What follows comes from the same states as the rates above. The precursor's uptake is how often an empty site gains it for at least a second. Where the bound molecule stays that long, every collision is assumed to count, less any that a calculated saddle before that state turns back. Otherwise it's the collisions times the chance of its likeliest reaction that leaves its central atom there. It has a range where a product can fall back or carry that atom off, or where the whole molecule, if it ignored its neighbours, would fill most sites but leaves within a second, as the further step that uses that state up takes a second or no time. Where r²SCAN+rVV10 has a by-product leave within that second, its calculated exit is the further step, and gives no range. By our own criterion the inhibitor stays where a lone molecule takes the layer's form within 100 s at 100 Pa, and then can't return to the gas within a second. A form that loses an H to a metal, or an acidic one to a bare metallic nitride's N or a metal's adsorbed O (whose hop to the metal is assumed), stays instead unless it's over 0.2 eV uphill in free energy, with that H adsorbed or gone as H₂ at 0.1 Pa, and always where we lack the H's energy. The layer is then taken to be complete, unless heat removes one of its molecules, or takes one over the top of a scission on a metal (other than a β hydrogen's), within a second, which may only thin it, and the precursor then has no rate. Nor has it where a form that wouldn't last crosses such a top, or loses one of two fragments other than H, sooner than it returns to the gas. Otherwise, where no form stays the surface is taken to be clean, though a few molecules may still break there, and where only another form does, whose layer wasn't calculated, the precursor has no rate. A layer is full by our own cut-off on what a further molecule gains, and a missing molecule's site is as it was before the inhibitor came. Further bonds, cross-links and reactions of a molecule's leftover ligands are left out, and only a few sorts of loss were searched. A form that has given off a by-product is assumed not to return, though on a hydroxylated oxide it might, by taking a neighbouring OH's proton.", "the_inhibitor's_fate": {"W(110)": {"note": "These leave out a possible way of decomposing, which wasn't searched.", "r²SCAN+rVV10": ["stays unless it decomposes", "stays unless it decomposes", "may decompose"], "rev-vdW-DF2": ["stays unless it decomposes", "stays unless it decomposes", "may decompose"], "optB88-vdW": ["stays unless it decomposes", "stays unless it decomposes", "may decompose"]}, "Si₃N₄": {"r²SCAN+rVV10": ["reacts too slowly to stay", "reacts too slowly to stay", "reacts too slowly to stay"], "rev-vdW-DF2": ["reacts too slowly to stay", "reacts too slowly to stay", "reacts too slowly to stay"], "optB88-vdW": ["reacts too slowly to stay", "reacts too slowly to stay", "reacts too slowly to stay"], "HSE06-D3(BJ)": ["reacts too slowly to stay", "reacts too slowly to stay", "reacts too slowly to stay"], "ωB97M-V": ["reacts too slowly to stay", "reacts too slowly to stay", "reacts too slowly to stay"]}}, "log10_of_the_precursor's_uptake_on_W(110)_over_that_on_Si₃N₄": {"without the inhibitor": {"r²SCAN+rVV10": [4.6, 5.5, 6.0], "rev-vdW-DF2": [6.9, 7.3, 7.6], "optB88-vdW": [2.8, 4.0, 4.8], "spread": [4.1, 3.3, 2.8]}}, "at_250_C": {"the inhibitor": "By r²SCAN+rVV10, on W(110) the inhibitor stays unless it decomposes, and on Si₃N₄ it reacts too slowly to stay. On W(110) heat breaks up a better-held molecule of the layer in very roughly 10^2 s (C₅H₁₃O₂Si* → C₃H₇* + C₂H₆O₂Si*, +1.3 eV), though its fragments lie so high, where its path ended, that they would nearly always rejoin. What that leaves can differ from the calculated gap. On W(110) the layer may decompose far sooner than calculated, by a scission that wasn't searched. On W(110) each of its molecules keeps a reactive group on its Si, whose further reactions are left out. On W(110) no rate is given for the layer's loss by H₂.", "without the inhibitor": "By r²SCAN+rVV10, on W(110) the precursor binds by 5.6 eV and stays, and is assumed to be taken up at every collision, which is an upper limit, as any barrier on its way in is left out. On Si₃N₄ the precursor is taken up by reacting (N–H* + Mo(NtBu)₂(NMe₂)₂ → N–Mo(NtBu)₂(NMe₂)* + HNMe₂), at about 10^-1 s⁻¹. Its calculated uptake is at least tenfold faster on W(110) by all 3 methods. It's over 1 s⁻¹ on both by optB88-vdW."}}, "run_times": {"about": "Measured hours of all the calculations that this pair draws on, most of which other records share. A card is a GPU.", "programs": ["dft", "dft", "PET-MAD-S 1.6.0", "dft-python", "simple-dftd3 1.7"], "r²SCAN+rVV10": {"core_hours": 2849.98, "card_hours": 0.62}, "rev-vdW-DF2": {"core_hours": 249.22}, "optB88-vdW": {"core_hours": 249.8}, "HSE06-D3(BJ)": {"core_hours": 2.07, "card_hours": 0.1}, "ωB97M-V": {"core_hours": 0.23, "card_hours": 0.33}, "searches, and other runs": {"core_hours": 768.68, "card_hours": 0.3}}}